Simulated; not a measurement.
{"series": "Guests put into the same voids of amorphous Pd₈₀Si₂₀, in which only the guest changes", "guest": "Sb", "host": "amorphous Pd₈₀Si₂₀", "what": "One extra Sb atom, put in turn into each cell's roomiest void and the roomiest that lies 4.5 Å or more from that, and the lowest way that was found out of the place in which it comes to rest. That can be the site of a host atom, which it has pushed away. These are single hops, often uphill or with neighbours moving too, and not a path across the film.", "method": "Plane-wave PAW DFT in our DFT code, in neutral cells at the host's own lattice, with a Gaussian smearing of 0.1 eV and no vibrational terms. r²SCAN relaxed the atoms to about 0.025 eV/Å, and ran climbing-image elastic bands to 0.06, at the one k-point (¼, ¼, ¼) and without the program's default test that a top has only one unstable direction. Its energies are single points with a search for lower electronic states, on a shifted 2×2×2 mesh, with a smooth cutoff centred on 510 eV, and are extrapolated to no smearing. PBEsol and RPBE have the same structures, scaled to the host's volume in that functional, with no relaxation or search of their own, so a very low barrier can come out negative. They start from r²SCAN's state, or for a foreign guest from V to Ni afresh, with a moment on it.", "search": "The learned potential PET-MAD-S 1.6 let the guest fall, up to six times, to any lower state that it found within 2 Å or behind a barrier under 0.3 eV. It then pulled it in up to 16 directions until it rested in a well 2 Å or more away, and relaxed up to six of those paths. r²SCAN ran up to four of the lowest. From r²SCAN's start, another learned potential then made bands to up to 32 points around the guest, and r²SCAN ran up to three of the lowest. Where r²SCAN met a lower start, both searches proposed again from there, for up to six rounds in all. r²SCAN's lowest band from the last start that moves the guest 1.8 Å or more is given, with any that ends in a well preferred.", "definitions": "The solution energy is the cell's with the guest, less the host's and that of an atom of the guest's element. Where the host relaxed to a lower state once the guest was taken out, that state is the reference (host_settled_by_eV). The barrier is the path's top over its start, and the top over the element is the sum of those two. Any settling of the glass along the path counts in its top and end. An element's reference is its crystal, relaxed in each functional: rhombohedral Sb. A rate is (kT/h) exp(−barrier/kT), with that prefactor assumed, for a guest that is already at the start. It ignores the hop back, and so is no rate of diffusion. Neighbours lie within 0.45 Å of the sum of the two covalent radii. Charges and volumes are Bader's, and are null where the program warned of unstable basins at or beside the guest, and for Be, whose charges proved erratic. Moments are Hirshfeld's, and in a host that is otherwise no magnet a small one on the cell alone may be an artefact. atoms_near lists those within 3.6 Å of the guest, by their x, y and z from it in Å. band is at the one k-point, and gives each image's distance of the guest from its start in Å, and its energy in eV. Of the other bands, an unfinished one was usually stopped as too high, so its top is no saddle, and one to no well ends under 0.05 eV below its top. band's_warnings are the program's own codes. estimated_change_at_a_relaxed_volume_eV comes from the pressures and the bulk modulus, and isn't included in any value.", "lab_check": "This missed its check. In 16 scored cases in Pd–Cu–Si and Fe–Ni–B glasses, the main method's mean barrier was on average 58% from the measured activation energy of diffusion (as tabulated by Faupel et al., Rev. Mod. Phys., 2003), and too low in all, where our mark was 25%. So these single hops' barriers and rates shouldn't be taken for those of long-range diffusion. Changes between guests in one glass were off by a mean of 0.84 eV, or 95% of their measured size, and 29 of the 45 over 0.3 eV had the right sign. No solution energy was checked.", "known_errors": "Sites differ, so in nitrides and carbides a case's mean solution energy has a standard error of about 0.24 eV (34% of its typical size), and its mean barrier one of 0.23 eV (18%). In other hosts those are 0.16 eV (26%) and 0.18 eV (16%). A missed path leaves a barrier too high, and a missed site leaves a solution energy too high and usually its barrier too low. A settling of the glass that no run exposed counts as binding, and leaves a solution energy too low. The later rounds of the search lowered the first round's top by over 0.1 eV in 161 of 791 voids. In 5% of hops the motion across the top is chiefly the host's, so the barrier of the guest's own step may differ. In 15 cases, a search twice as hard from another seed moved 90 solution energies by a mean of 0.24 eV (31% of their mean size): 22 down and 14 up by over 0.1 eV, and at worst by 2.0. It moved 88 barriers by a mean of 0.29 eV (22% of their mean size): 22 down and 24 up by over 0.1 eV, and at worst by 2.5. It moved those 15 cases' mean barriers by a mean of 0.16 eV (12% of their mean size). Going from the one k-point to the mesh moved 1309 barriers of voids and vacancies by a mean of 0.05 eV (5% of their mean size), and a 3×3×3 mesh then moved 16 voids' barriers by a mean of 0.02 eV (1% of their mean size). VASP's r²SCAN, on the same structures, differed from 23 barriers by a mean of 0.005 eV (0.5% of their mean size). The test of a top's order left 13 voids' barriers unchanged, 12 of them in metallic glasses. Three more, in trial cells of nitrides, gave no comparison, as the repeat found a lower start. No larger cell was tried.", "the_host": {"cells": "3 periodic cells with no surface, chosen from four or five for a low energy and no strong Bragg peak, though so small a cell can be partly ordered or demixed. Learned potentials quenched them from the melt (NEP89, under 1 GPa, at about 2 and 8 K/ps). The learned PET-MAD-S 1.6 annealed each briefly and kept whichever of 490 or more local disturbances, swaps of unlike atoms among them, lowered it, and r²SCAN relaxed it to about zero stress. Such a glass can still settle further, and a deposited film can be more porous, less pure or crystalline.", "atoms_in_a_cell": {"Pd": 80, "Si": 20}, "in_r²SCAN_without_spin": {"density_g_cm3": 10.2, "one_cell's_rough_bulk_modulus_GPa": 170, "states_at_the_Fermi_level_per_eV_and_atom": 0.42, "mean_Bader_charges_e": {"Pd": -0.27, "Si": 1.08}}}, "over_the_voids": {"solution_energy_eV": {"count": 6, "mean": {"PBEsol": -0.41, "RPBE": -0.27}, "r²SCAN's_standard_error": 0.21, "methods'_agreement_beyond_0.05_eV": {"on_each_member's_sign": {"agree": 6, "disagree": 0}, "on_each_pair's_order": {"agree": 12, "disagree": 2, "too_close_to_tell": 1}}}, "barrier_eV": {"count": 6, "mean": {"r²SCAN": 0.87, "PBEsol": 1.05, "RPBE": 0.79}, "r²SCAN's_range": [1.47], "methods'_agreement_beyond_0.05_eV": {"on_each_member's_sign": {"agree": 6, "disagree": 0}, "on_each_pair's_order": {"agree": 13, "disagree": 1, "too_close_to_tell": 1}}}, "top_over_the_element_eV": {"count": 6, "mean": {"r²SCAN": 0.64, "PBEsol": 0.64, "RPBE": 0.52}, "r²SCAN's_range": [0.92], "r²SCAN's_standard_error": 0.17, "methods'_agreement_beyond_0.05_eV": {"on_each_member's_sign": {"agree": 6, "disagree": 0}, "on_each_pair's_order": {"agree": 9, "disagree": 3, "too_close_to_tell": 3}}}}, "voids": [{"cell": 1, "solution_energy_eV": {"r²SCAN": 0.25, "PBEsol": 0.25, "RPBE": 0.15}, "barrier_eV": {"r²SCAN": 0.42, "PBEsol": 0.33, "RPBE": 0.44}, "top_over_the_element_eV": {"r²SCAN": 0.67, "PBEsol": 0.57, "RPBE": 0.59}, "end_over_start_eV": {"r²SCAN": 0.02, "PBEsol": -0.21, "RPBE": 0.05}, "log10_of_the_hop's_rate_per_s": {"100 °C": {"r²SCAN": 7.2, "PBEsol": 8.5, "RPBE": 7.0, "spread": 1.5}, "400 °C": {"r²SCAN": 10.0, "PBEsol": 10.7, "RPBE": 9.9, "spread": 0.8}}, "in_r²SCAN": {"start's_distance_from_the_void_Å": 3.2, "at_the_start": {"neighbours": {"Pd": {"count": 9, "shortest_Å": 2.57, "mean_Å": 2.74}}, "charge_e": 0.71, "volume_Å³": 17.0, "moment_μB": 0.0, "atoms_near": "Pd 0.41 -2.53 -0.16; Pd -0.45 1.66 1.91; Pd -1.65 -1.02 -1.71; Pd 2.18 0.52 -1.39; Pd 2.11 0.85 1.36; Pd -1.92 -1.70 1.05; Pd -0.31 1.70 -2.23; Pd -2.77 1.12 0.32; Si -1.17 2.80 -0.26; Pd 0.18 -0.89 2.92; Pd 1.30 3.02 -0.18; Pd 0.62 -0.70 -3.37; Si 2.11 -2.10 -2.00"}, "host_atoms_displaced_over_1_Å_at_the_start": {"Pd": 4, "Si": 1}, "rise_in_the_cell's_pressure_on_insertion_GPa": 3.52, "estimated_change_at_a_relaxed_volume_eV": {"solution_energy": -0.34, "barrier": 0.07}, "at_the_top": {"neighbours": {"Pd": {"count": 7, "shortest_Å": 2.55, "mean_Å": 2.64}, "Si": {"count": 1, "shortest_Å": 2.66, "mean_Å": 2.66}}, "volume_Å³": 17.1, "moment_μB": 0.0, "atoms_near": "Pd -1.61 1.98 -0.10; Pd 0.02 1.13 -2.30; Pd -2.00 -1.51 -0.54; Pd -1.57 0.01 2.05; Pd 1.71 -0.21 1.97; Si 2.52 -0.61 -0.60; Pd 2.07 1.79 -0.21; Pd 0.74 -2.66 -0.56; Pd 1.69 -1.13 -2.70; Pd -0.94 -1.46 -2.93; Si 0.22 -1.76 3.06"}, "moving_most_across_the_top": "the guest", "at_the_end": {"neighbours": {"Pd": {"count": 9, "shortest_Å": 2.52, "mean_Å": 2.7}}, "charge_e": 0.68, "volume_Å³": 16.6, "moment_μB": 0.0}, "jump_Å": 3.08, "neighbours_left_behind": 6, "other_atoms_that_moved_over_1_Å": ["Pd 1.5", "Si 1.3", "Pd 1.1", "Pd 1.0"], "band": [[0.0, 0.0], [0.1, 0.16], [0.2, 0.37], [0.2, 0.4], [0.2, 0.56], [0.8, 0.55], [1.3, 0.54], [2.0], [2.5, 0.58], [2.8, 0.44], [3.1, 0.26]], "other_bands'_tops_eV": ["0.65", "0.65", "1.09 (unfinished)", "1.43 (unfinished)", "1.54 (unfinished)"], "moved_with_spin": false, "rise_in_the_cell's_pressure_from_start_to_top_GPa": -0.4}}, {"cell": 1, "solution_energy_eV": {"r²SCAN": -0.25, "PBEsol": -0.38, "RPBE": -0.31}, "barrier_eV": {"r²SCAN": 1.16, "PBEsol": 1.14, "RPBE": 1.07}, "top_over_the_element_eV": {"r²SCAN": 0.92, "PBEsol": 0.76, "RPBE": 0.76}, "end_over_start_eV": {"r²SCAN": -0.03, "PBEsol": -0.07, "RPBE": 0.03}, "log10_of_the_hop's_rate_per_s": {"100 °C": {"r²SCAN": -2.8, "PBEsol": -2.5, "RPBE": -1.5, "spread": 1.3}, "400 °C": {"r²SCAN": 4.4, "PBEsol": 4.6, "RPBE": 5.2, "spread": 0.8}}, "in_r²SCAN": {"start's_distance_from_the_void_Å": 0.8, "at_the_start": {"neighbours": {"Pd": {"count": 9, "shortest_Å": 2.63, "mean_Å": 2.7}}, "volume_Å³": 16.8, "moment_μB": 0.0, "atoms_near": "Pd -2.04 -1.39 -0.92; Pd 0.84 -2.31 0.94; Pd 2.64 -0.16 -0.15; Pd 1.00 -0.77 -2.33; Pd 1.08 1.38 2.04; Pd -1.48 2.16 0.60; Pd -1.42 1.02 -2.07; Pd 1.29 2.40 -0.62; Pd -1.24 -0.79 2.40; Si 1.19 -0.88 2.86; Si -2.94 0.80 1.86"}, "host_atoms_displaced_over_1_Å_at_the_start": {"Pd": 2, "Si": 1}, "rise_in_the_cell's_pressure_on_insertion_GPa": 2.86, "estimated_change_at_a_relaxed_volume_eV": {"solution_energy": -0.23, "barrier": -0.04}, "at_the_top": {"neighbours": {"Pd": {"count": 8, "shortest_Å": 2.47, "mean_Å": 2.66}}, "charge_e": 0.78, "volume_Å³": 16.1, "moment_μB": 0.0, "atoms_near": "Pd -0.27 2.43 -0.38; Pd -0.58 -1.63 -1.78; Pd 2.25 -1.06 -0.10; Pd -0.92 0.39 2.33; Pd -0.87 -2.30 1.03; Pd 2.16 1.46 0.90; Pd 1.68 0.96 -1.97; Pd -2.72 0.11 -1.53; Si -2.92 -0.54 1.03; Pd 1.86 -0.74 2.57; Pd -2.85 1.92 0.65"}, "moving_most_across_the_top": "the guest", "at_the_end": {"neighbours": {"Pd": {"count": 9, "shortest_Å": 2.61, "mean_Å": 2.77}}, "charge_e": 0.64, "volume_Å³": 17.6, "moment_μB": 0.0}, "jump_Å": 2.93, "neighbours_left_behind": 6, "other_atoms_that_moved_over_1_Å": ["Pd 2.9", "Pd 2.8", "Pd 2.8", "Pd 1.3", "Si 1.3", "Pd 1.2", "Pd 1.2", "Pd 1.1", "Pd 1.1"], "band": [[0.0, 0.0], [0.8, 0.88], [0.3, 0.09], [1.7, 1.05], [2.2, 0.33], [2.3, 0.39], [2.3, 0.39], [2.5, 0.72], [3.4, 0.34], [2.8, 0.9], [2.9, -0.19]], "other_bands'_tops_eV": ["1.31", "1.33", "1.64", "1.79 (unfinished)", "2.02 (unfinished)"], "moved_with_spin": false, "rise_in_the_cell's_pressure_from_start_to_top_GPa": 0.27}}, {"cell": 2, "barrier_eV": {"PBEsol": 0.59, "RPBE": 0.31}, "end_over_start_eV": {"PBEsol": -0.65, "RPBE": -0.86}, "log10_of_the_hop's_rate_per_s": {"100 °C": {"r²SCAN": 8.2, "PBEsol": 4.9, "RPBE": 8.7, "spread": 3.8}, "400 °C": {"r²SCAN": 10.5, "PBEsol": 8.7, "RPBE": 10.8, "spread": 2.1}}, "in_r²SCAN": {"start's_distance_from_the_void_Å": 1.0, "at_the_start": {"neighbours": {"Pd": {"count": 9, "shortest_Å": 2.58, "mean_Å": 2.73}}, "charge_e": 0.66, "volume_Å³": 17.1, "moment_μB": 0.0, "atoms_near": "Pd -0.51 0.80 2.40; Pd 0.10 -2.37 -1.10; Pd 0.95 2.40 0.54; Pd 0.28 1.36 -2.25; Pd -2.58 0.69 0.56; Pd 1.76 -1.71 1.29; Pd -1.60 -0.60 -2.20; Pd 2.45 -0.73 -1.31; Pd -2.02 -2.02 0.73; Si -0.37 -1.75 2.60; Si 0.88 -0.83 -3.11; Pd -1.84 2.64 -1.25"}, "host_atoms_displaced_over_1_Å_at_the_start": {"Pd": 3, "Si": 2}, "rise_in_the_cell's_pressure_on_insertion_GPa": 2.84, "estimated_change_at_a_relaxed_volume_eV": {"solution_energy": -0.22, "barrier": -0.12}, "at_the_top": {"neighbours": {"Pd": {"count": 9, "shortest_Å": 2.54, "mean_Å": 2.72}}, "charge_e": 0.69, "volume_Å³": 17.1, "moment_μB": 0.0, "atoms_near": "Pd 1.22 0.77 -2.09; Pd -0.41 -0.70 2.46; Pd 1.12 2.11 1.07; Pd -2.45 -0.77 0.62; Pd -1.41 -1.14 -1.98; Pd 2.25 -0.26 1.46; Pd -2.05 1.58 -0.78; Pd 2.15 -1.89 -0.61; Pd -0.30 -3.09 -0.38; Si 0.86 -1.94 -2.53; Pd 0.17 3.18 -1.40"}, "moving_most_across_the_top": "the guest", "at_the_end": {"neighbours": {"Pd": {"count": 10, "shortest_Å": 2.59, "mean_Å": 2.7}}, "charge_e": 0.68, "volume_Å³": 16.2, "moment_μB": 0.0}, "jump_Å": 2.55, "neighbours_left_behind": 5, "other_atoms_that_moved_over_1_Å": ["Pd 2.1", "Si 1.7", "Pd 1.4", "Pd 1.3", "Pd 1.3", "Si 1.3", "Pd 1.3", "Pd 1.3", "Si 1.2", "Pd 1.2", "Si 1.2", "Pd 1.1", "Pd 1.0"], "band": [[0.0, 0.0], [0.0, 0.1], [0.1, 0.27], [0.2, 0.28], [0.4, 0.38], [0.7, 0.44], [1.2], [2.1, 0.23], [2.3, -0.16], [2.5, -0.49], [2.5, -0.61]], "other_bands'_tops_eV": ["0.64", "1.27 (unfinished)", "1.99 (unfinished)"], "moved_with_spin": false, "rise_in_the_cell's_pressure_from_start_to_top_GPa": 0.67}}, {"cell": 2, "took_the_site_of_a_host_atom": "Pd", "barrier_eV": {"PBEsol": 0.6, "RPBE": 0.55}, "end_over_start_eV": {"PBEsol": 0.25}, "log10_of_the_hop's_rate_per_s": {"100 °C": {"r²SCAN": 5.0, "PBEsol": 4.8, "RPBE": 5.5, "spread": 0.7}, "400 °C": {"r²SCAN": 8.8, "PBEsol": 8.7, "RPBE": 9.1, "spread": 0.4}}, "in_r²SCAN": {"start's_distance_from_the_void_Å": 1.8, "at_the_start": {"neighbours": {"Pd": {"count": 10, "shortest_Å": 2.64, "mean_Å": 2.78}}, "charge_e": 0.62, "volume_Å³": 17.5, "moment_μB": 0.0, "atoms_near": "Pd 1.88 -1.82 -0.30; Pd 1.17 2.35 0.35; Pd 0.96 1.17 -2.19; Pd -1.54 2.06 -0.79; Pd -1.86 0.85 1.74; Pd 0.59 -1.50 2.17; Pd -2.37 -1.33 0.07; Pd -0.16 -1.28 -2.40; Pd -0.41 -3.13 -0.14; Pd 2.58 0.41 1.85"}, "host_atoms_displaced_over_1_Å_at_the_start": {"Pd": 12, "Si": 3}, "rise_in_the_cell's_pressure_on_insertion_GPa": 3.07, "estimated_change_at_a_relaxed_volume_eV": {"solution_energy": -0.26, "barrier": -0.03}, "at_the_top": {"neighbours": {"Pd": {"count": 10, "shortest_Å": 2.52, "mean_Å": 2.74}}, "charge_e": 0.67, "volume_Å³": 16.6, "moment_μB": 0.0, "atoms_near": "Pd -0.75 2.39 0.26; Pd -0.30 -2.57 0.05; Pd 0.88 -0.06 2.44; Pd -2.54 0.49 -0.70; Pd 2.47 -1.12 -0.07; Pd 1.77 1.16 -1.75; Pd -1.80 -1.17 1.81; Pd 0.87 -1.55 -2.18; Pd -0.67 0.80 -2.66; Pd 2.61 1.57 0.76; Pd -2.00 -1.70 -2.16; Pd -1.46 1.70 2.71"}, "moving_most_across_the_top": "Pd, 4.7 Å from the guest", "at_the_end": {"neighbours": {"Pd": {"count": 10, "shortest_Å": 2.51, "mean_Å": 2.75}}, "volume_Å³": 16.9, "moment_μB": 0.0}, "jump_Å": 2.26, "neighbours_left_behind": 4, "other_atoms_that_moved_over_1_Å": ["Pd 1.8", "Pd 1.7", "Si 1.4", "Si 1.3", "Pd 1.2", "Pd 1.2", "Pd 1.2", "Pd 1.2", "Pd 1.1", "Si 1.1", "Pd 1.1", "Pd 1.0", "Pd 1.0", "Si 1.0"], "band": [[0.0, 0.0], [0.2, 0.08], [0.4, 0.23], [0.7, 0.47], [1.2, 0.4], [1.4, 0.36], [1.5, 0.45], [1.6, 0.46], [1.9, 0.5], [2.1, 0.37], [2.3, 0.24]], "other_bands'_tops_eV": ["0.56", "0.74 (to no well)", "2.97 (unfinished)"], "moved_with_spin": false, "rise_in_the_cell's_pressure_from_start_to_top_GPa": 0.18}}, {"cell": 3, "took_the_site_of_a_host_atom": "Pd", "solution_energy_eV": {"r²SCAN": -0.48, "PBEsol": -0.83, "RPBE": -0.48}, "barrier_eV": {"r²SCAN": 1.25, "PBEsol": 1.69, "RPBE": 1.13}, "top_over_the_element_eV": {"PBEsol": 0.86, "RPBE": 0.65}, "end_over_start_eV": {"r²SCAN": 0.34, "RPBE": 0.28}, "log10_of_the_hop's_rate_per_s": {"100 °C": {"r²SCAN": -4.0, "PBEsol": -10.0, "RPBE": -2.4, "spread": 7.6}, "400 °C": {"r²SCAN": 3.8, "PBEsol": 0.5, "RPBE": 4.7, "spread": 4.2}}, "in_r²SCAN": {"start's_distance_from_the_void_Å": 1.7, "at_the_start": {"neighbours": {"Pd": {"count": 9, "shortest_Å": 2.65, "mean_Å": 2.75}}, "volume_Å³": 17.5, "moment_μB": 0.0, "atoms_near": "Pd -1.86 -1.88 0.15; Pd 1.15 2.18 -0.96; Pd 1.40 -2.15 0.72; Pd 0.79 1.81 1.85; Pd -2.58 0.68 -0.51; Pd 2.66 0.38 0.60; Pd -1.70 0.22 2.16; Pd -0.52 -0.02 -2.75; Pd -0.02 -2.51 -1.74; Pd -1.34 2.87 0.76; Pd 1.14 -0.66 3.11; Si 1.61 -1.10 -2.83; Pd -1.36 2.49 -2.15"}, "host_atoms_displaced_over_1_Å_at_the_start": {"Pd": 4, "Si": 1}, "rise_in_the_cell's_pressure_on_insertion_GPa": 2.31, "estimated_change_at_a_relaxed_volume_eV": {"solution_energy": -0.16, "barrier": -0.24}, "at_the_top": {"neighbours": {"Pd": {"count": 8, "shortest_Å": 2.49, "mean_Å": 2.68}}, "charge_e": 0.72, "volume_Å³": 16.9, "moment_μB": 0.0, "atoms_near": "Pd 0.29 -2.16 -1.22; Pd -0.62 2.42 0.50; Pd 1.60 1.43 -1.42; Pd -0.07 0.52 2.56; Pd -1.16 1.20 -2.03; Pd -1.75 -1.42 1.36; Pd 1.32 -1.86 1.54; Pd -2.80 -0.95 -1.17; Pd 2.99 -1.09 -0.59; Pd -3.15 0.93 0.83; Pd 2.02 2.57 1.08; Pd 1.62 -0.62 -3.11"}, "moving_most_across_the_top": "Pd, 2.6 Å from the guest", "at_the_end": {"neighbours": {"Pd": {"count": 11, "shortest_Å": 2.61, "mean_Å": 2.76}}, "charge_e": 0.64, "volume_Å³": 16.4, "moment_μB": 0.0}, "jump_Å": 2.82, "neighbours_left_behind": 5, "other_atoms_that_moved_over_1_Å": ["Pd 2.2", "Pd 1.9", "Si 1.2", "Pd 1.2", "Pd 1.0"], "band": [[0.0, 0.0], [0.2, 0.13], [0.4, 0.41], [0.5, 0.46], [1.0, 0.89], [1.5, 1.13], [2.1, 1.24], [2.6, 1.09], [2.8, 0.75], [2.9, 0.45], [2.8, 0.32]], "other_bands'_tops_eV": ["1.72", "0.88 (to no well)", "1.39 (unfinished)", "1.49 (unfinished)", "1.90 (unfinished)"], "moved_with_spin": false, "rise_in_the_cell's_pressure_from_start_to_top_GPa": 1.41}}, {"cell": 3, "solution_energy_eV": {"r²SCAN": -0.65, "PBEsol": -1.06, "RPBE": -0.61}, "barrier_eV": {"r²SCAN": 1.47, "PBEsol": 1.96, "RPBE": 1.25}, "top_over_the_element_eV": {"r²SCAN": 0.82, "RPBE": 0.64}, "end_over_start_eV": {"r²SCAN": 0.76, "PBEsol": 1.25, "RPBE": 0.7}, "log10_of_the_hop's_rate_per_s": {"100 °C": {"r²SCAN": -7.0, "PBEsol": -13.6, "RPBE": -4.0, "spread": 9.6}, "400 °C": {"r²SCAN": 2.1, "PBEsol": -1.5, "RPBE": 3.8, "spread": 5.3}}, "in_r²SCAN": {"start's_distance_from_the_void_Å": 2.7, "at_the_start": {"neighbours": {"Pd": {"count": 11, "shortest_Å": 2.56, "mean_Å": 2.77}}, "charge_e": 0.69, "volume_Å³": 16.3, "moment_μB": 0.0}, "host_atoms_displaced_over_1_Å_at_the_start": {"Pd": 12, "Si": 7}, "rise_in_the_cell's_pressure_on_insertion_GPa": 2.06, "estimated_change_at_a_relaxed_volume_eV": {"solution_energy": -0.13, "barrier": -0.28}, "at_the_top": {"neighbours": {"Pd": {"count": 9, "shortest_Å": 2.49, "mean_Å": 2.69}}, "charge_e": 0.73, "volume_Å³": 16.6, "moment_μB": 0.0, "atoms_near": "Pd -0.91 2.03 1.14; Pd 1.89 -0.75 -1.52; Pd -2.38 -0.61 0.66; Pd 1.55 -1.70 1.12; Pd -1.02 -1.21 -2.09; Pd 2.14 1.41 0.59; Pd -2.10 1.34 -1.43; Pd -0.40 -2.93 -0.24; Pd 0.06 -0.22 3.02; Pd 1.65 2.07 -1.94"}, "moving_most_across_the_top": "the guest", "at_the_end": {"neighbours": {"Pd": {"count": 10, "shortest_Å": 2.61, "mean_Å": 2.76}}, "charge_e": 0.65, "volume_Å³": 17.0, "moment_μB": 0.0}, "jump_Å": 2.51, "neighbours_left_behind": 5, "other_atoms_that_moved_over_1_Å": ["Pd 2.2", "Si 1.9", "Pd 1.9", "Pd 1.8", "Si 1.7", "Si 1.7", "Pd 1.6", "Pd 1.5", "Pd 1.5", "Pd 1.5", "Pd 1.4", "Pd 1.3", "Si 1.3", "Pd 1.2", "Pd 1.2", "Si 1.1", "Si 1.1", "Pd 1.0"], "band": [[0.0, 0.0], [0.1, 0.14], [0.3, 0.62], [0.3, 0.67], [0.4, 0.55], [0.9, 1.12], [1.5], [2.1, 1.14], [2.4, 1.23], [2.4, 0.82], [2.5, 0.64]], "other_bands'_tops_eV": ["1.60", "1.50 (unfinished)", "1.65 (unfinished)", "1.69 (unfinished)", "1.97 (unfinished)"], "moved_with_spin": false, "rise_in_the_cell's_pressure_from_start_to_top_GPa": 1.7}}], "run_times": ["a search for paths on the learned potential PET-MAD-S 1.6 (101 atoms): 3,125 s on 16 vCPUs (Intel Xeon).", "r²SCAN relaxations and elastic bands in our DFT code, for a guest in a void, 14 runs (101 atoms): 52 to 149 s each on one H100.", "searches for saddles and their ends with a learned potential, and not DFT, 7 runs (101 atoms): 34 to 163 s each on one shared H100.", "searches for lower electronic states, and single points in r²SCAN, PBEsol and RPBE, in our DFT code, 7 runs (100 to 101 atoms): 33 to 95 s each on one H100.", "a search for paths on the learned potential PET-MAD-S 1.6 (101 atoms): 1,703 s on 4 vCPUs (Intel Xeon).", "r²SCAN relaxation of an element's crystal in our DFT code (2 atoms): 18 s on 8 vCPUs (AMD EPYC).", "PBEsol relaxation of an element's crystal in our DFT code (2 atoms): 12 s on 8 vCPUs (AMD EPYC).", "RPBE relaxation of an element's crystal in our DFT code (2 atoms): 16 s on 8 vCPUs (AMD EPYC).", "searches for lower electronic states, and single points in r²SCAN, PBEsol and RPBE, in our DFT code, 2 runs (100 atoms): 31 to 34 s each on one H200."]}